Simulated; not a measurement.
{"formula": "GaAlN2", "space_group": "P-4m2", "property": "band gap under pressure", "method": {"name": "r²SCAN, from cells of slightly less and more volume with the shape and atoms relaxed, at 0 K", "program": "dft", "known_error": "In our tests of r²SCAN on nine mostly stiff crystals without moments, the gap's dE/d ln V was on average 1.0 eV from the measured one and its dE/dP 7 meV per GPa, though a soft crystal's error per GPa can be many times that."}, "notes": ["The remaining notes are on the crystal's structure and ground state.", "The gap in r²SCAN is typically 20 to 30% too narrow, by our tests."], "caution": "The crystal's structure or ground state is in some doubt; see the notes after the results.", "structure": {"cell": {"a": 3.139, "c": 4.423}, "sites": [["Ga", "1a", 0, 0, 0], ["Al", "1c", 0.5, 0.5, 0.5], ["N", "2g", 0, 0.5, 0.2609]], "relaxed_in": "r²SCAN", "starting_structure": "a calculated one from the Open Quantum Materials Database"}, "values": {"gap_slope_with_pressure_meV_per_GPa": 37.8, "gap_slope_with_log_volume_eV": -7.71, "least_direct_gap_slope_with_log_volume_eV": -7.71, "hydrostatic_bulk_modulus_GPa": 204}, "measured": ["Measured on Al0.5Ga0.5N (alloy, P63mc): pressure slope of the gap 40 meV/GPa."], "ground_state": {"method": "r²SCAN", "program": "dft", "energy_above_hull_meV_per_atom": 16, "band_gap_eV": 3.37, "magnetic_order": "none"}, "notes_on_the_results": {"notes": ["With 2% less and more volume (steps of 0.02 in ln V), and the shape and atoms relaxed, the pressure changes by +4.24 and −3.91 GPa, which is a bulk modulus of 204 GPa. Each 1% of volume changes a by 0.33% and c by 0.33%.", "The r²SCAN gap changes by +155 meV when squeezed and by −154 meV when stretched, so dE/d ln V is −7.71 eV and dE/dP is 37.8 meV per GPa.", "The gap stays direct, so the least direct gap has nearly the same slope.", "The remaining notes are on the crystal's structure and ground state.", "Another structure of this formula, one from the Materials Project in space group P3m1, lies 8 meV per atom below the crystal."]}, "run_times": {"this_property": ["r²SCAN relaxation in a fixed cell, 5 runs (4 atoms, 864 k-points): from 6 s (1 step) to 8 s (3 steps) on 4 vCPUs, summing to 34 s.", "r²SCAN single point with band energies, 3 runs (4 atoms, bands at 66 k-points): from 5 s (192 k-points) to 5 s (245 k-points) on 4 vCPUs, summing to 15 s.", "Together these used 3.3 vCPU-minutes."]}}